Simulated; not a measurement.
{"formula": "Y4CTe", "space_group": "C2/c", "property": "magnetic ground state among collinear orders", "method": {"name": "r²SCAN", "program": "dft", "known_error": "On metals with no moment on V to Ni or in an f shell in our tests, it told rightly whether a magnet has a net moment or is an antiferromagnet in 4 of 7, gave moments to 7 of 18 that have no magnetic order, and made weak magnets' moments several times too large. Its competing phases and elements may have used any of our builds. Put on one zero, their energies agreed within 0.13 meV per atom in nine of ten, but about one magnetic run in fifty ended in another state."}, "notes": ["The values with spin–orbit coupling rest on a further run, with no atom moved and the spins started along c. All the others leave it out.", "The polarisation is averaged over about 0.1 eV."], "caution": "Some of these results are doubtful; see the notes after them.", "structure": {"cell": {"a": 8.325, "b": 14.311, "c": 6.374, "beta": 122.69}, "sites": [["Y", "8f", 0.1466, 0.2005, 0.1667], ["Y", "8f", 0.2094, 0.0519, 0.6979], ["C", "4e", 0, 0.0643, 0.25], ["Te", "4e", 0, 0.603, 0.25]], "relaxed_in": "r²SCAN", "starting_structure": "a calculated one from the Alexandria database"}, "values": {"magnetic_order": "ferromagnetic", "kind_of_order_is_decided_in_this_method": false, "net_moment_μB_per_formula_unit": 0.25, "magnetisation_T": 0.018, "spin_polarisation_at_fermi_level_percent": 21, "with_spin_orbit": {"net_spin_moment_μB_per_formula_unit": 0.37}, "without_it_on_the_same_k_points": {"net_spin_moment_μB_per_formula_unit": 0.37}, "list_of_orders": [{"order": "parallel spins", "energy_meV_per_magnetic_atom": 0}, {"order": "no moments", "energy_meV_per_magnetic_atom": 2.0}]}, "ground_state": {"method": "r²SCAN", "program": "dft", "energy_above_hull_meV_per_atom": 98}, "notes_on_the_results": {"notes": ["By their coarse meshes of k-points, the list's energies can be several meV off.", "The magnetic order is undecided, since the lowest states are too close to rank with confidence. The values are for one of them. The pairs that Te bridges at over 140° are Y–Te–Y at 6.01 to 6.30 Å (140 to 163°). The moment lies between the atoms. DFT often gives a metal weak moments that the real one lacks, so this one's may not be real.", "This is the lowest state found from nine collinear starts. The list's distances and energies, per Y, are from rougher runs with fewer k-points, on the structure relaxed from parallel spins. With the full k-points, and relaxed only where that promised a gain, the best other state lies 2.1 meV per Y higher. Most of the moment lies outside the spheres of the atoms that count as magnetic, so these energies aren't couplings between those atoms' spins.", "Its states at the Fermi level have no value with spin–orbit coupling, since the ground state and the further runs with it and without it don't all have the same net moment, which may or may not be the coupling's doing."]}}